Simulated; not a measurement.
{"material": "A free film of β (C2/m) Ga2O3 with (-201) faces, 6 layers of cations thick, in a 2×1 cell, at its crystal's own lattice, with 1 × (O replaced by 2 Cl) on each face of the cell", "series": ["A free film of β (C2/m) Ga2O3 with (-201) faces, 6 layers of cations thick, in a 2×1 cell, at its crystal's own lattice, with both faces ended alike. What changes is the ending."], "method": "Plane-wave PAW DFT in VASP 6.6.1, with static nuclei and a 600 eV cutoff, on a neutral periodic film of Ga24O34Cl4 with 14 Å of vacuum and a dipole correction. It was cut from the crystal's r²SCAN+rVV10 structure (indexed on a cell of 12.246, 3.042 and 5.813 Å at 90.0°, 103.8° and 90.0°), with a face of 6.084 × 7.527 Å at 78.3°. Energies are on a 2×2 k-mesh that is shifted off Γ. Levels are on a 3×2 one with Γ, which can miss a band's edge, and so are HSE06's energies, as differences from r²SCAN+rVV10's. One-shot HSE06 is HSE06's energy and levels on r²SCAN+rVV10's orbitals, without self-consistency. There is no vibrational energy, substrate or electrode. The learned potential PET-MAD, with an electrostatic term of ours, relaxed 429 arrangements of a face on 1 cut of the crystal, with the inside held, and then 32 whole films. With its steps, r²SCAN+rVV10 relaxed 1 structure. No larger cell was searched, and no other phase unless the film fell into it. Its cations were cut only as they can be in the face's smallest cell. Every atom was free, with no symmetry. The other functionals' values are single points on that structure and on its crystal's. By our own marks, a film keeps its phase if at most a twentieth of its middle layers' bonds break, as few are new, and as vectors they lie within 0.35 Å of the crystal's on average. A bond that moves by over 1.2 Å counts as broken.", "known_errors": ["We have no measured energy for this sort of ending.", "The crystals' ionisation energies in HSE06, one-shot or self-consistent, against 9 from photoemission on oxides and GaN: 7% off on average (our mark is 10%), and 3 are too large in size; the changes between them are 71% off (mark 50%), and 24 of 27 go the right way. This missed our marks.", "A search with twice the effort, from another seed, found a lower form, by over 0.02 J/m², in 3 of 34 films with an ending or moved ions that keep their phase. The largest gain was 0.09 J/m², or 8% of their mean surface energy.", "The records give the forms so found, but a film with no such start may have missed as much.", "In PBEsol, Quantum ESPRESSO's energies for each area differ from VASP's by 1.1% on average, in 82 of our bare films.", "On average over the 11 of our bare Ga2O3 films that had both, one-shot HSE06 differs from self-consistent HSE06 by 0.3% in the energy for each area, +0.09 eV (+1.2%) in the ionisation energy and +0.02 eV (+0.5%) in the gap."], "thickness_at_the_crystal's_density_nm": 1.41, "r²SCAN+rVV10_phase": "Of the 56 bonds that its middle has as cut, it has broken 0, and it has made 0 new. As vectors they lie 0.08 Å from the crystal's. The coordination there is 4.9. So it keeps its phase.", "energies": {"about": "The film's energy over that of its crystal and the gases, for the area of its two faces, so it's their mean. The cell takes up 4 HCl and gives off 2 H2O, as free molecules at 0 K.", "surface_energy_J_per_m2": {"r²SCAN+rVV10": 0.626, "r²SCAN": 0.477, "PBEsol": 0.355, "LDA": 0.44, "one-shot HSE06": 0.348, "spread_as_percent_of_the_main_value": 44}, "the_compound's_usual_phase": "β (C2/m)", "the_film's_energy_over_that_phase's_crystal_and_the_gases_meV_per_cation": {"r²SCAN+rVV10": 146.0, "r²SCAN": 111.4, "PBEsol": 82.9, "LDA": 102.5, "one-shot HSE06": 81.2}, "coverage": "2.23 × (O replaced by 2 Cl) per nm²", "energy_of_the_change_from_the_bare_film_eV": {"for": "each (O replaced by 2 Cl)", "r²SCAN+rVV10": -1.861, "r²SCAN": -1.686, "PBEsol": -1.565, "LDA": -1.778, "one-shot HSE06": -1.674, "methods_agree_on_the_sign": "yes"}}, "r²SCAN+rVV10_stress": {"about": "The film's stress beyond its crystal's, as the mean of its two faces. It's positive where a face would shrink, and x is along the cell's first axis.", "surface_stress_N_per_m": {"xx": -3.0, "yy": -1.93, "xy": -0.09}}, "levels_eV": {"the_top's_vacuum_over_the_bottom's": {"r²SCAN+rVV10": 0.0, "r²SCAN": 0.0, "PBEsol": 0.0, "LDA": 0.0}, "about_the_edges": "Against the vacuum beside each face. The film's own edges are its last filled and first empty levels, wherever in the film they lie. The crystal's edges are those of the bulk, placed by the mean potential at the middle layers' cations, so they leave out surface states and confinement.", "the_film's_own_edges": {"r²SCAN+rVV10": {"top": {"ionisation_energy": 8.54, "electron_affinity": 5.61}, "bottom": {"ionisation_energy": 8.55, "electron_affinity": 5.61}, "gap": 2.94}, "one-shot HSE06": {"top": {"ionisation_energy": 9.32, "electron_affinity": 5.3}, "bottom": {"ionisation_energy": 9.33, "electron_affinity": 5.3}, "gap": 4.02}}, "the_crystal's_edges": {"r²SCAN+rVV10": {"top": {"ionisation_energy": 8.94, "electron_affinity": 6.0}, "bottom": {"ionisation_energy": 8.94, "electron_affinity": 6.0}, "gap": 2.94}, "one-shot HSE06": {"top": {"ionisation_energy": 9.79, "electron_affinity": 5.67}, "bottom": {"ionisation_energy": 9.79, "electron_affinity": 5.67}, "gap": 4.12}}, "change_in_the_crystal's_ionisation_energy_from_the_bare_film_as_the_faces'_mean": {"r²SCAN+rVV10": 0.62, "one-shot HSE06": 0.62, "methods_agree_on_the_sign": "yes"}}, "r²SCAN+rVV10_structure": {"about": "Coordinations are Hoppe's effective ones, with their weighted bond lengths. An anion's charge is Bader's, with its hydrogens'. A face's anions are those down to 1.2 Å under its outer layer of cations.", "space_group_within_0.05_A": "P-1", "its_cut_leaves_two_like_faces": true, "the_crystal": {"coordination": 4.9, "bond_A": 1.931, "bader_charge_e": 1.96, "anions": ["8 O on 3 cations at 1.89 Å, -1.30 e", "4 O on 4 cations at 2.01 Å, -1.31 e"]}, "layers_of_cations_from_the_top": {"coordination": [4.5, 4.9, 4.9, 4.9, 4.9, 4.5], "bond_A": [1.95, 1.955, 1.933, 1.933, 1.955, 1.95], "bader_charge_e": [1.92, 1.93, 1.95, 1.95, 1.93, 1.92]}, "each_face's_anions_and_any_foreign_ones_inside": {"top": ["1 Cl on 1 cation at 2.12 Å, -0.57 e", "1 Cl on 3 cations at 2.45 Å, -0.59 e", "5 O on 3 cations at 1.88 Å, -1.28 e"], "bottom": ["1 Cl on 1 cation at 2.11 Å, -0.57 e", "1 Cl on 3 cations at 2.45 Å, -0.59 e", "5 O on 3 cations at 1.88 Å, -1.28 e"]}, "cell_A": [[6.084, 0.0, 0.0], [1.521, 7.371, 0.0], [0.0, 0.0, 31.6]], "fractional_positions": {"Cl": "0.2888 0.8222 0.7778; 0.9301 0.2729 0.7005; 0.9679 0.1317 0.2995; 0.6091 0.5825 0.2222", "Ga": "0.3101 0.7468 0.7133; 0.8219 0.7016 0.6843; 0.6227 0.4122 0.6526; 0.1682 0.4134 0.6522; 0.4833 0.0514 0.6517; 0.9894 0.0429 0.6469; 0.3178 0.7369 0.5911; 0.8113 0.7343 0.5896; 0.6997 0.2037 0.5579; 0.1974 0.2048 0.5575; 0.3714 0.5182 0.5012; 0.8689 0.5179 0.5002; 0.0291 0.8865 0.4998; 0.5265 0.8862 0.4988; 0.7005 0.1996 0.4425; 0.1983 0.2006 0.4421; 0.0868 0.6704 0.4104; 0.5802 0.6678 0.4089; 0.9086 0.3618 0.3532; 0.4147 0.3531 0.3483; 0.7298 0.9911 0.3478; 0.2753 0.9924 0.3474; 0.0762 0.7030 0.3157; 0.5881 0.6577 0.2867", "O": "0.5805 0.6057 0.6957; 0.1117 0.6053 0.6953; 0.4283 0.2786 0.6785; 0.7644 0.9431 0.6772; 0.2614 0.9392 0.6757; 0.8613 0.5421 0.6296; 0.7196 0.1906 0.6165; 0.1835 0.1915 0.6161; 0.3718 0.5132 0.6158; 0.5362 0.8594 0.6075; 0.0338 0.8493 0.6063; 0.4771 0.0903 0.5382; 0.9773 0.0888 0.5378; 0.6434 0.4331 0.5345; 0.1392 0.4340 0.5341; 0.3119 0.7574 0.5318; 0.8091 0.7542 0.5314; 0.0890 0.6502 0.4686; 0.5861 0.6470 0.4682; 0.7588 0.9704 0.4659; 0.2545 0.9712 0.4654; 0.9207 0.3156 0.4621; 0.4208 0.3141 0.4617; 0.8643 0.5554 0.3937; 0.3618 0.5453 0.3925; 0.5261 0.8915 0.3842; 0.7144 0.2131 0.3839; 0.1784 0.2140 0.3835; 0.0367 0.8625 0.3705; 0.6366 0.4653 0.3243; 0.1336 0.4615 0.3228; 0.4698 0.1259 0.3215; 0.7864 0.7992 0.3047; 0.3176 0.7988 0.3043"}}, "run_times": ["a crystal's r²SCAN+rVV10 relaxation in VASP, with steps from PET-MAD (10 atoms): 616 s on 16 vCPUs (AMD EPYC).", "a search of the faces with the learned potential PET-MAD, 5 runs (30 to 62 atoms): 102 to 220 s each on 16 vCPUs (AMD EPYC, Intel Xeon).", "a film's r²SCAN+rVV10 relaxation in VASP, with steps from PET-MAD (30 atoms): 1,160 s on 16 vCPUs (Intel Xeon).", "a film's r²SCAN+rVV10 relaxation in VASP, with steps from PET-MAD (62 atoms): 1,211 s on 32 vCPUs (AMD EPYC).", "relaxations with the learned potential PET-MAD (62 atoms): 29 s on 8 vCPUs (Intel Xeon).", "a film's single points in VASP, in r²SCAN+rVV10, r²SCAN, PBEsol and the LDA, with Bader's charges by critic2 (62 atoms): 1,662 s on 32 vCPUs (AMD EPYC).", "a film's one-shot HSE06 single point in VASP, after one in r²SCAN+rVV10 (62 atoms): 7,454 s on 32 vCPUs (AMD EPYC).", "a crystal's single points in VASP, in r²SCAN+rVV10, r²SCAN, PBEsol and the LDA, with Bader's charges by critic2, 2 runs (10 to 20 atoms): 281 to 570 s each on 16 vCPUs (AMD EPYC, Intel Xeon).", "a crystal's one-shot HSE06 single point in VASP, after one in r²SCAN+rVV10, 3 runs (10 to 20 atoms): 211 to 609 s each on 16 vCPUs (AMD EPYC, Intel Xeon).", "a film's single points in VASP, in r²SCAN+rVV10, r²SCAN, PBEsol and the LDA, with Bader's charges by critic2 (30 atoms): 724 s on 16 vCPUs (AMD EPYC).", "a film's one-shot HSE06 single point in VASP, after one in r²SCAN+rVV10 (30 atoms): 759 s on 16 vCPUs (AMD EPYC).", "a crystal's single points in VASP, in r²SCAN+rVV10, r²SCAN, PBEsol and the LDA, with Bader's charges by critic2 (10 atoms): 376 s on 8 vCPUs (Intel Xeon).", "a molecule's r²SCAN+rVV10 relaxation in VASP, and its single points in the other functionals, 2 runs (2 to 3 atoms): 239 to 457 s each on 16 vCPUs (AMD EPYC)."]}